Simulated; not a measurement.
{"formula": "Ca2Cu2Ag", "space_group": "C2/c", "property": "optical response and colour of a metal", "method": {"name": "r²SCAN", "program": "dft", "known_error": "In our tests on 21 metals, its reflectance near 633 nm missed the measured one by 4 percentage points in the median, but by 19 to 28 in copper, TiN and AuAl₂, and in an earlier test by 38 in VN."}, "notes": ["The spectrum is that of independent particles, without local fields or spin–orbit coupling. The free electrons' damping isn't calculated, but taken as 0.1 eV. The transitions between bands are smeared by 0.1 eV, and their lifetimes, which would smooth peaks and dips, are left out.", "A reflectance is a flat surface's at normal incidence, and the colour is that of its mirror reflection in daylight. They and ε are means over polarisations. The film is free-standing and has that mean ε, and the sunlight is AM1.5G. The sphere is far smaller than the wavelength, and a value for a range is a mean over photon energy.", "r²SCAN puts the filled d bands of Cu and Ag too high, so any transitions from them begin too low, in a true metal by some tenths of an eV.", "The lowest plasmon is taken as the first energy at which ε₁ rises through zero with an ε₂ under 2, or under 5 if that zero is sharp. The strongest peak of energy loss can lie far higher. Over 8 eV ε₁ often grazes zero, so the plasmon can be many eV wide, and another zero could have counted. Its energy hasn't been tested against measurement."], "values": {"unscreened_plasma_energy_of_free_electrons_eV": 3.92, "least_unscreened_plasma_energy_over_polarisations_eV": 3.71, "polarisation_of_plasmon_and_onset": "in the direction in which the crystal conducts best", "lowest_plasmon_eV": 8.65, "interband_onset_eV": null, "reflectance_percent": {"450 nm": 55, "550 nm": 69, "633 nm": 70, "650 nm": 70}, "permittivity_at_633_nm": {"ε1": -10, "ε2": 9.3}, "interband_ε2": {"0.5 eV": 109, "0.75 eV": 54, "1 eV": 32, "1.25 eV": 19, "1.5 eV": 12, "2 eV": 8.8, "3 eV": 4.9, "5 eV": 3.4}, "plasmonic_quality_−ε1/ε2_at_633_nm": 1.1, "colour_CIELAB": {"L*": 86, "a*": -3, "b*": 11, "C*": 12}, "sunlight_absorbed_by_an_opaque_piece_percent": 28, "daylight_through_a_10_nm_film_percent": 44, "width_of_hyperbolic_range_eV": 0.0, "absorption_of_a_small_sphere_in_water_um2_per_um3": {"400 to 700 nm": 37, "700 to 1350 nm": 4.6}, "mean_interband_ε2_from_800_to_2500_nm": 38}, "structure": {"cell": {"a": 9.823, "b": 5.622, "c": 7.914, "beta": 104.15}, "sites": [["Ca", "8f", 0.1472, 0.1445, 0.1462], ["Cu", "8f", 0.1421, 0.3561, 0.5029], ["Ag", "4e", 0, 0.6437, 0.25]], "relaxed_in": "r²SCAN", "starting_structure": "a calculated one from the Alexandria database"}, "ground_state": {"method": "r²SCAN", "program": "dft", "energy_above_hull_meV_per_atom": 42, "magnetic_order": "none"}, "notes_on_the_results": {"notes": ["The free electrons' plasma energy is 3.92 eV (4.2 at 31° from a, 3.9 at 46° from c and 3.7 along b). The plasmon is given for light polarised in the direction in which the crystal conducts best. With the transitions between bands, the lowest plasmon lies at 8.65 eV, where that polarisation's ε₁ rises through zero and ε₂, with the free electrons' part, is 1.2.", "For light polarised in the direction in which the crystal conducts best, the ε₂ of the transitions between bands is already over 1 at 0.3 eV, the lowest energy that is looked at, so no onset is given. A clear window, in which it stays under 1 just above the plasmon, is looked for only where the plasmon lies under 5 eV.", "At 633 nm, by axis, ε is −14 + 7.8i at 31° from a, −9.4 + 9.0i at 45° from c and −7.8 + 11i along b. Depending on the polarisation, the reflectance runs from 62 to 78%, a contrast of 16 points.", "The absorption of a small sphere of it in water has no strong, clear peak between 0.5 and 5 eV, but rises to 96 μm² per μm³ by 5 eV. The sphere's plasmon needs ε₁ near −3.5 and a small ε₂.", "From 4.18 eV to 4.40 eV, ε₁ is negative for one polarisation and positive for another. But to count as hyperbolic it has to be larger in size than ε₂ in both, and no such range is 0.05 eV wide. Within that stretch it comes nearest at 4.32 eV, where ε is −1.7 + 2.8i at 32° from a and 0.53 + 5.1i along b."]}, "run_times": {"this_property": ["r²SCAN single point with independent-particle optics (10 atoms, 300 k-points, 150-point k-mesh for the optics, 159 bands, k·p interpolation between the k-points): 73 s on 16 vCPUs (AMD EPYC)."]}}